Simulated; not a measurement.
{"formula": "Ac2CuAlO6", "space_group": "P4/mmm", "property": "effective masses", "method": {"name": "r²SCAN without spin–orbit coupling or phonons, as the bare bands' conductivity masses, averaged over each edge's carriers at 300 K", "program": "The DFT code and BoltzTraP2 26.3.1", "known_error": "We have no test on magnets, whose masses depend strongly on the functional."}, "notes": ["A carrier's mass is the harmonic mean over directions.", "The distance to the next band is the least at one k-point, among the states within 0.1 eV of the edge.", "The moments are held in their order, which a real crystal may have lost at 300 K. Another order, even of nearly the same energy, can halve or double a heavy mass.", "Values are capped at 50 mₑ. A heavier mass is only rough, and the interpolation's noise can make it far too light.", "The remaining notes are on the crystal's structure and ground state.", "r²SCAN can choose the wrong magnetic order, or give one to a crystal that really has none."], "caution": "Some of these results are doubtful; see the notes after them.", "structure": {"cell": {"a": 3.892, "c": 7.772}, "sites": [["Cu", "1a", 0, 0, 0], ["Al", "1b", 0, 0, 0.5], ["Ac", "2h", 0.5, 0.5, 0.2483], ["O", "2e", 0, 0.5, 0.5], ["O", "2f", 0, 0.5, 0], ["O", "2g", 0, 0, 0.2551]], "relaxed_in": "r²SCAN", "starting_structure": "a calculated one from the Alexandria database"}, "values": {"electron_mass_mₑ": 1.8, "electron_masses_by_direction_mₑ": {"in the ab plane": 3.6, "along c": 0.93}, "electron_density_of_states_mass_mₑ": 1.9, "effective_density_of_conduction_states_at_300_K_per_cm3": 6.7e+19, "distance_to_the_next_conduction_band_of_its_spin_eV": 0.87, "hole_mass_mₑ": 0.47, "hole_masses_by_direction_mₑ": {"in the ab plane": 0.31, "along c": "over 50"}, "hole_density_of_states_mass_mₑ": 2.2, "effective_density_of_valence_states_at_300_K_per_cm3": 8e+19, "distance_to_the_next_valence_band_of_its_spin_eV": 0.23}, "ground_state": {"method": "r²SCAN", "program": "dft", "energy_above_hull_meV_per_atom": 17, "magnetic_order": "antiferromagnetic"}, "notes_on_the_results": {"notes": ["Holes: 0.31 mₑ in the ab plane and 160 along c, with a harmonic mean of 0.47. Their density-of-states mass, with all bands and valleys, is 2.16 mₑ. At the edge's own wavevector, the next band of its spin lies 0.36 eV lower. Among the states within 0.1 eV of the edge, that vertical distance falls to about 0.23 eV.", "The gap of these bands, 0.67 eV, is well under HSE06's, 1.94, but HSE06 can overstate the gaps of such compounds, so either may be the nearer.", "The magnetic cell is twice as large as the crystal's primitive cell. That folds the bands, so the next band can be the same one, brought from another wavevector.", "The remaining notes are on the crystal's structure and ground state.", "Without a U, the gap in r²SCAN of a compound with moments on an open d shell can be several times too narrow."]}, "run_times": {"this_property": ["r²SCAN single point with band energies, 7 runs (20 atoms, 200 k-points, spin-polarised): from 25 s (bands at 1 k-point) to 96 s (bands at 320 k-points) on 16 vCPUs, summing to 7.0 min.", "BoltzTraP2, band interpolation and Boltzmann transport (20 atoms, 8 bands, 679 irreducible k-points): 21 s on 4 vCPUs (AMD EPYC).", "Together these used 1.9 vCPU-hours."]}}